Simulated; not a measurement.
{"formula": "YZnSn2", "space_group": "P4/nmm", "property": "pair of antisites", "of": {"defect": "Sn and Zn on each other's sites", "charge": 0}, "method": {"name": "r²SCAN supercell, relaxed in a fixed cell", "program": "dft", "known_error": "It wasn't checked against measurement; in our tests larger cells changed it by up to 0.52 eV, and may change it by more where the two atoms aren't neighbours or leave their sites."}, "notes": ["Two nearby atoms of unlike elements, from among Sn, Y and Zn, were exchanged in a supercell of 48 atoms that repeats every 9.7 Å, and all atoms were relaxed in the fixed cell.", "An element's sites are numbered in the order in which the structure lists them.", "The values leave out spin–orbit coupling.", "The remaining notes are on the crystal's structure and ground state.", "r²SCAN puts grey tin, the reference for Sn, about 0.1 eV per atom too far below white tin, the metal (against the real difference in Mehl et al., arXiv:2010.07168). So a metal's formation energy can be about 0.1 eV too high for each Sn atom, as our fit to measured intermetallics also finds, with a wide scatter. That changes its energy above the hull only where elemental Sn is a competing phase."], "values": {"energy_to_exchange_two_nearby_atoms_eV": 0.94}, "structure": {"origin_choice": 2, "cell": {"a": 4.334, "c": 9.9}, "sites": [["Y", "2c", 0.25, 0.25, 0.2497], ["Zn", "2a", 0.75, 0.25, 0], ["Sn", "2b", 0.75, 0.25, 0.5], ["Sn", "2c", 0.25, 0.25, 0.8224]], "relaxed_in": "r²SCAN", "starting_structure": "a calculated one from the Materials Project"}, "ground_state": {"method": "r²SCAN", "program": "dft", "energy_above_hull_meV_per_atom": 32, "magnetic_order": "none"}, "notes_on_the_results": {"notes": ["The cheapest pair that stays exchanged is Sn2–Zn (5.15 Å), whose exchange takes 0.94 eV.", "The mean distance to the atoms that were nearest to each site goes from 2.79 to 2.65 Å with Zn on Sn2's site (4 Zn) and from 2.93 to 3.03 Å with Sn on Zn's site (4 Zn and 4 Sn, which end at 2.87 to 3.17 Å). The only distance that shortens by 0.4 Å or more, to under 3.6 Å, is Zn–Zn, from 3.06 to 2.66 Å.", "The final run's finer k-points raised the swap's energy by 0.15 eV, which is included. The swap is set against the supercell relaxed without it, which lies 0.02 eV above the undistorted crystal. One Y lies 5.7 Å away, about as far as the supercell reaches, yet its bond to one Zn, which is 4.3 Å from the defect, goes from 3.30 to 3.45 Å. So the distortion may be that of the defect and its copies together, and a lone one's may differ. A learned potential (PET-OMat) gave DFT its first guesses, and found no other low minimum by pushing the atoms around this pair, leaving aside any in which it goes back. Also relaxed: Sn1–Zn (4.95 Å), 0.17 eV higher; Sn2–Y (3.15 Å), 1.16 eV higher. Part of that comparison is only on the relaxation's coarser k-points. Sn2–Zn (2.79 Å) doesn't count, since on relaxing one of the two atoms goes back to its own site. But the exchange of Sn2–Zn (2.79 Å) then leaves another defect, with an atom of Zn 4.1 Å from the nearest Zn site. That takes only about 0.3 eV, on the relaxation's k-points and with no further check, so the crystal may disorder more easily than its swap suggests. Further pairs were relaxed only with that potential, which puts Sn1–Y (3.29 Å) and Y–Zn (3.29 Å) higher, though it can misrank them."]}, "run_times": {"this_property": ["The learned potential PET-OMat, relaxations of a supercell with an antisite pair, 2 runs (48 atoms): 26 s (1 defect position) and 49 s (5 defect positions) on 16 vCPUs (AMD EPYC).", "r²SCAN relaxation in a fixed cell, 6 runs (48 atoms, 18 k-points): from 62 s (6 steps) to 2.0 min (11 steps) on 16 vCPUs (AMD EPYC), summing to 8.6 min.", "r²SCAN single point, 5 runs: from 34 s (8 atoms, 864 k-points) to 4.1 min (48 atoms, 144 k-points) on 16 vCPUs (AMD EPYC), summing to 15 min.", "r²SCAN single point (8 atoms, 108 k-points): 11 s on 4 vCPUs (AMD EPYC).", "Together these used 6.6 vCPU-hours.", "Its runs, timed or not, include those on the perfect crystal."]}}